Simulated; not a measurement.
{"formula": "TiOBr", "space_group": "Pmmn", "property": "the gap and the moments in a hybrid functional", "method": {"name": "a hybrid functional, starting from the crystal as relaxed in r²SCAN+U+rVV10 (U = 1.4 eV on Ti)", "program": "dft", "settings": {"hybrid": "B3LYP"}, "run_in": "B3LYP", "as_run": ["The DFT code calculated the crystal as relaxed in r²SCAN+U+rVV10, with no atom moved and in its magnetic order, in B3LYP, which has 20% exact exchange at every range, with parameters fitted to molecules."], "in_general": "Bands and any moments are made self-consistent in the hybrid from the ground state's magnetic order, with atoms held and without spin–orbit coupling. The less a crystal screens, the more exact exchange it needs. In our tests against 125 nonmagnetic solids' measured gaps, HSE06 was mostly nearer where PBE0 gave under 5 eV, which averaged 0.5 too wide. PBE0 was nearer above. Beyond 6.5 eV both fell short. The DFT code gives the levels and the moments, and our own scripts find the band edges among them."}, "structure": {"origin_choice": 2, "cell": {"a": 3.522, "b": 3.777, "c": 8.505}, "sites": [["Ti", "2a", 0.25, 0.25, 0.1106], ["O", "2b", 0.25, 0.75, 0.0495], ["Br", "2b", 0.25, 0.75, 0.6706]], "relaxed_in": "r²SCAN+U+rVV10 (U = 1.4 eV on Ti)", "starting_structure": "a measured one from the Crystallography Open Database"}, "values": {"band_gap_by_B3LYP_in_eV": 2.37}, "notes_on_the_results": {"notes": ["The DFT code calculated the crystal as relaxed in r²SCAN+U+rVV10, with no atom moved and in its magnetic order, in B3LYP, which has 20% exact exchange at every range, with parameters fitted to molecules.", "Band gap (B3LYP): 2.37 eV, indirect. The least direct gap is 2.51 eV. That is in the zone of the magnetic cell, which is twice as large as the crystal's primitive cell and folds its bands. r²SCAN+U+rVV10's own gap is 1.30 eV, and its least direct gap is 1.41 eV.", "Moments in B3LYP: Ti 0.68 (0.68 before) μB, with a net moment of 0.00 μB per formula unit."]}, "run_times": {"this_calculation": ["B3LYP single point with band energies (12 atoms, 36 k-points, bands at 5 k-points, spin-polarised): 31 s on 16 vCPUs (AMD EPYC)."]}}